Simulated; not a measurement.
{"property": "core-level binding energies and their shifts (XPS)", "surface": "amorphous HfO₂ with 6.7 F per nm²", "species": "XeF2 (xenon difluoride), after a reaction on the surface. It is split into Xe (with no bond to the surface) and 2 × F (bonded to the surface's Hf). Within the adsorbate 2 Xe–F bonds opened. Within the slab 2 Hf–O bonds opened and 1 Hf–O and 1 O–O bonds formed.", "structure_from": "r²SCAN+rVV10 in our DFT code relaxed it, after a search with a learned potential. That search was for the whole adsorbate and met this product on the way, so other products may lie lower, and the barrier to it wasn't calculated. In that functional it lies at -2.54 eV from the clean slab and the free adsorbate.", "series": ["Core levels of the products of the adsorption of fluorinating gases on amorphous HfO₂ with 6.7 F per nm², changing the gas"], "slab": "The slab was cut from a glass that the learned potential PET-MAD-S 1.6 quenched from the melt, and that r²SCAN+rVV10 relaxed to zero stress. Its lower part is held, and carries three split water molecules. That potential placed the water, and annealed the slab, and r²SCAN+rVV10 then chose among several forms. The top's F atoms took the places of the hydroxyls from four split water molecules. Here its cell has 55 O, 28 Hf, 10 F, 6 H and Xe in all, on 1.19 nm², which makes 0.84 of the added species per nm². This is one patch of 1.2 nm² of one glass, whose sites differ from each other and from other patches'. The clean face is metastable, as a rearranged form of a slab of 97 atoms lies about 0.3 eV lower in r²SCAN+rVV10.", "definition": "A binding energy is the energy that takes one electron out of that atom's core shell, with the other electrons relaxed and the nuclei held, as in the main line of an X-ray photoelectron spectrum (XPS). It counts from the clean face's vacuum level, with the substrate's own lines held where they are on the clean face, as spectra are aligned in practice. A measured spectrum counts from the sample's Fermi level, and so lies several eV lower, so it's the distances between the lines here, the substrate's included, that compare with one. A shift is this line less the other, so that a positive one is a higher binding energy. Its initial-state part is the change in the depth of the shell's Kohn–Sham level without a hole, and its final-state part is the rest, which is negative where the hole is better screened. Satellites, multiplets and vibrations are left out.", "method": "Plane-wave PAW DFT in VASP 6.6.1, in r²SCAN, HSE06 and PBEsol, all on that one structure, with a cutoff of 450 eV, real-space projectors, Gaussian smearing of 0.05 eV, the Γ point, and the Coulomb kernel cut off across the vacuum. The PAW files are O, Hf_sv_GW, F, H and Xe_GW. Each energy is the difference of two self-consistent total energies, with and without the hole (ΔSCF). The hole is spherical and has no spin, and the rest of the core is frozen. The runs have no spin. The electron leaves the slab. Our own classical correction turns the thin slab, with a hole in every cell, into a thick solid with one hole. It treats the hole as a charge in a layered dielectric (after Komsa and Pasquarello, Phys. Rev. Lett. 110, 095505, 2013), whose permittivity is the slab's own answer to a field in r²SCAN. With a hole the bands' fillings are held, with few or no empty bands, so VASP's warnings of too few bands and of their order are expected. The energy is minimised until a step gains under 3 meV, or for at most 16 steps (twice, if those still gain over 30), in PBEsol from the ground state's orbitals, and then in each other functional from the last one's. That aims at the state which grows out of the ground state, though where the hole pulls an empty level down, electrons can drift into it. Charges are Bader's, from critic2, and count the hole's own. They're only a rough guide to a shift, since a hole makes its atom's basin swell, and the border between two atoms of one element moves easily. So a species' gain of Bader electrons overstates what the hole draws from the slab, most of all where its atom is bonded to the surface. A bond here is a distance within about 0.4 Å of the sum of two covalent radii.", "scale": "The calculation gives only differences, so each functional is made to match one measured line of each element, which no shift depends on: F 1s at 694.31 eV in HF gas (as given by Beach, 1985); Xe 3d5/2 at 676.7 eV in Xe gas (as given by Schippers et al., 2014); Hf 4f7/2 at 14.2 eV from the Fermi level in hafnium (as given by the X-Ray Data Booklet), with HSE06 made to match r²SCAN on HfCl4 gas instead; O 1s at 539.9 eV in H2O gas (as given by Ozaki et al., 2016). ", "known_errors": "Our lab check was on OH, water and small molecules on oxides, half of them on TiO₂. r²SCAN missed 14 measured shifts between two lines of one element in one sample by 0.30 eV on average, or 11% of their mean size (HSE06 by 0.31 eV and PBEsol by 0.29 eV), and by 1.1 at most, and had the right sign in 14 of the 14 of 0.2 eV or more. It missed 4 distances between lines of unlike elements by 0.34 eV on average, or 0.16% (HSE06 by 0.26 eV and PBEsol by 0.53 eV), and by 0.5 at most. That met our own marks. It had no case like this one, with such a species on this sort of substrate, so these values' errors may be larger. A transition metal's own line in a compound is less sure: r²SCAN missed 6 measured shifts of Ti, Cr, Fe and Co between gases by 0.45 eV on average, or 18% (HSE06 by 0.30 eV). The scale of Hf is set in a metallic crystal, and carries over to other materials less well. On such scales r²SCAN's binding energies of gases were off from measurements by -0.1 to +0.1 eV for Sn, -1.2 to -0.3 eV for Ti, -1.1 to -0.3 eV for Cr, +0.3 to +0.4 eV for Fe and +0.2 to +0.9 eV for Co (at most 0.3%), and no other element was tested. A distance between such a line and another element's has that error too, and shifts between like compounds should be surer. On the molecules by which we chose the PAW files, r²SCAN's shifts differed on average from those of all-electron PySCF, whose whole core relaxes, by 0.03 eV for F (3%; 8 molecules; 0.01 eV in the final-state part alone), 0.04 eV for Xe (1%; 2 molecules; 0.05 eV in the final-state part alone), 0.04 eV for Hf (2%; 3 molecules; 0.25 eV in the final-state part alone) and 0.03 eV for O (2%; 8 molecules; 0.05 eV in the final-state part alone). In tests on a few insulators and semiconductors, a line moved by 0.03 eV on average and 0.16 at most with the holes twice as far apart, at the same coverage (21 holes, in PBEsol); by 0.03 eV on average and 0.10 at most with a thicker slab (9 holes, in PBEsol); by 0.01 eV on average and 0.08 at most with a finer k-mesh (15 holes, in PBEsol); by 0.03 eV on average and 0.13 at most with a cutoff of 600 eV and exact projectors (9 holes, in r²SCAN). Between our thin slabs of one compound, the distance of the substrate's own lines from each other varies by up to about 0.4 eV (0.7 in SrTiO₃). No shift of a surface species from a free molecule was checked against measurements, and such a one also has the error of the face's vacuum level. The lines are for this coverage, and include the field of the species in the other cells. In three PBEsol tests outside metals, a quarter of the coverage moved a line by 0.14 to 0.37 eV, or 14 to 27% of the species' change to the vacuum level. A line also depends on its structure: bonds 0.02 Å shorter moved one molecule's Hf 4f by 0.22 eV.", "substrate": {"about": "Its own lines are of a hole on one atom near the clean slab's middle, which is only 7 Å under its outermost atoms, moved by their initial-state shifts to the mean of that element's atoms there.", "binding_energy_eV": {"Hf 4f7/2": {"r²SCAN": 21.88, "HSE06": 21.89, "PBEsol": 21.55}, "O 1s": {"r²SCAN": 535.63, "HSE06": 535.63, "PBEsol": 535.78}}, "standard_deviation_of_those_atoms'_levels_in_r²SCAN_eV": {"Hf": 0.26, "O": 0.31}, "electronic_permittivity_in_the_slab's_middle_in_r²SCAN": 4.3, "change_of_the_vacuum_level_from_the_clean_face's_in_r²SCAN_eV": 0.32}, "lines": [{"line": "F 1s", "atom": "F1", "which_is": "F, bonded to 2 Hf of the surface", "atoms_like_it_with_itself": 1, "bond_lengths_ang": {"surface Hf": [2.08, 2.23]}, "height_over_the_clean_face's_outermost_heavy_atom_ang": -2.4, "binding_energy_eV": {"r²SCAN": 691.57, "HSE06": 691.54, "PBEsol": 691.48}, "shifts": [{"from": "free XeF2's F bonded to Xe", "eV": {"r²SCAN": 0.22, "HSE06": 0.32, "PBEsol": 0.01}, "initial-state_part_in_r²SCAN_eV": 1.25, "final-state_part_in_r²SCAN_eV": -1.03}], "in_r²SCAN": {"bader_charge_without_and_with_the_hole_e": [-0.76, -0.01], "species'_gain_of_bader_electrons_with_the_hole": 0.23, "correction_for_the_hole's_images_already_included_eV": 2.43}}, {"line": "Xe 3d5/2", "atom": "Xe2", "which_is": "Xe (which has no bond to the surface)", "atoms_like_it_with_itself": 1, "height_over_the_clean_face's_outermost_heavy_atom_ang": 0.0, "binding_energy_eV": {"r²SCAN": 675.16, "HSE06": 675.14, "PBEsol": 675.13}, "shifts": [{"from": "free XeF2's Xe bonded to 2 F", "eV": {"r²SCAN": -4.46, "HSE06": -4.69, "PBEsol": -4.35}, "initial-state_part_in_r²SCAN_eV": -3.54, "final-state_part_in_r²SCAN_eV": -0.92}], "in_r²SCAN": {"bader_charge_without_and_with_the_hole_e": [0.02, 0.97], "species'_gain_of_bader_electrons_with_the_hole": 0.08, "correction_for_the_hole's_images_already_included_eV": 2.96}}, {"line": "F 1s", "atom": "F3", "which_is": "F, bonded to Hf of the surface", "atoms_like_it_with_itself": 1, "bond_lengths_ang": {"surface Hf": [1.93]}, "height_over_the_clean_face's_outermost_heavy_atom_ang": -1.5, "binding_energy_eV": {"r²SCAN": 689.3, "HSE06": 689.23, "PBEsol": 689.34}, "shifts": [{"from": "free XeF2's F bonded to Xe", "eV": {"r²SCAN": -2.04, "HSE06": -1.99, "PBEsol": -2.13}, "initial-state_part_in_r²SCAN_eV": -1.15, "final-state_part_in_r²SCAN_eV": -0.89}], "in_r²SCAN": {"bader_charge_without_and_with_the_hole_e": [-0.71, 0.03], "species'_gain_of_bader_electrons_with_the_hole": 0.24, "correction_for_the_hole's_images_already_included_eV": 2.58}}, {"line": "Hf 4f7/2", "atom": "Hf4", "which_is": "surface Hf bonded to 5 O, and to F of the species", "atoms_like_it_with_itself": 1, "bond_lengths_ang": {"O": [1.97, 1.98, 2.11, 2.12, 2.17], "species F": [2.08]}, "height_over_the_clean_face's_outermost_heavy_atom_ang": -4.0, "binding_energy_eV": {"r²SCAN": 22.3, "HSE06": 22.31, "PBEsol": 21.94}, "shifts": [{"from": "the substrate's own line", "eV": {"r²SCAN": 0.42, "HSE06": 0.43, "PBEsol": 0.39}, "initial-state_part_in_r²SCAN_eV": 0.29, "final-state_part_in_r²SCAN_eV": 0.13}], "in_r²SCAN": {"bader_charge_without_and_with_the_hole_e": [2.61, 2.77], "correction_for_the_hole's_images_already_included_eV": 2.3}}, {"line": "O 1s", "atom": "O5", "which_is": "surface O bonded to O and 3 Hf", "atoms_like_it_with_itself": 2, "bond_lengths_ang": {"O": [1.49], "Hf": [2.16, 2.23, 2.75]}, "height_over_the_clean_face's_outermost_heavy_atom_ang": -3.6, "doubt": "Its energy was slow to settle, probably as electrons drifted into a level that the hole pulls down. So every functional's value may include some or all of that transfer, and a measured line may be split, or lie higher. ", "binding_energy_eV": {"r²SCAN": 538.54, "HSE06": 538.79, "PBEsol": 538.6}, "shifts": [{"from": "the substrate's own line", "eV": {"r²SCAN": 2.91, "HSE06": 3.16, "PBEsol": 2.82}, "initial-state_part_in_r²SCAN_eV": 2.67, "final-state_part_in_r²SCAN_eV": 0.24}], "in_r²SCAN": {"bader_charge_without_and_with_the_hole_e": [-0.66, -0.4], "range_of_the_like_atoms'_initial-state_shifts_from_this_one_eV": [0.0, 0.27], "correction_for_the_hole's_images_already_included_eV": 2.38}}, {"line": "Hf 4f7/2", "atom": "Hf6", "which_is": "surface Hf bonded to 5 O and F, and to F of the species", "atoms_like_it_with_itself": 2, "bond_lengths_ang": {"O": [2.04, 2.12, 2.14, 2.17, 2.75], "F": [2.14], "species F": [1.93]}, "height_over_the_clean_face's_outermost_heavy_atom_ang": -3.2, "binding_energy_eV": {"r²SCAN": 22.31, "HSE06": 22.32, "PBEsol": 21.94}, "shifts": [{"from": "the substrate's own line", "eV": {"r²SCAN": 0.42, "HSE06": 0.43, "PBEsol": 0.39}, "initial-state_part_in_r²SCAN_eV": 0.15, "final-state_part_in_r²SCAN_eV": 0.27}], "in_r²SCAN": {"bader_charge_without_and_with_the_hole_e": [2.7, 2.87], "range_of_the_like_atoms'_initial-state_shifts_from_this_one_eV": [0.0, 0.29], "correction_for_the_hole's_images_already_included_eV": 2.38}}, {"line": "Hf 4f7/2", "atom": "Hf7", "which_is": "surface Hf bonded to 5 F and 2 O", "atoms_like_it_with_itself": 1, "bond_lengths_ang": {"F": [1.88, 2.03, 2.09, 2.09, 2.14], "O": [2.16, 2.21]}, "height_over_the_clean_face's_outermost_heavy_atom_ang": -1.7, "binding_energy_eV": {"r²SCAN": 24.02, "HSE06": 24.12, "PBEsol": 23.54}, "shifts": [{"from": "the substrate's own line", "eV": {"r²SCAN": 2.14, "HSE06": 2.24, "PBEsol": 1.98}, "initial-state_part_in_r²SCAN_eV": 1.41, "final-state_part_in_r²SCAN_eV": 0.73}], "in_r²SCAN": {"bader_charge_without_and_with_the_hole_e": [2.77, 2.98], "correction_for_the_hole's_images_already_included_eV": 2.58}}], "agreement_of_the_functionals": {"shifts_whose_sign_they_agree_on": 6, "shifts_whose_sign_they_disagree_on": 0, "other_shifts_within_0.1_eV_of_zero_in_one_or_more": 1, "their_mean_span": "0.21 eV, or 12% of the shifts' mean size"}, "clean_face's_top_atoms'_binding_energies_in_r²SCAN_eV": ["F bonded to 2 Hf, 1.6 Å deep: 691.22", "Hf bonded to 5 O and F, 3.2 Å deep: 22.53", "O bonded to 3 Hf, 2.7 Å deep: 535.73", "F bonded to Hf, 0.0 Å deep: 690.53", "Hf bonded to 6 O and F, 3.5 Å deep: 22.35", "Hf bonded to 5 F and O, 1.8 Å deep: 23.44", "Hf bonded to 3 O and 4 F, 2.7 Å deep: 22.87", "Hf bonded to 4 O and 2 F, 3.4 Å deep: 22.77"], "structure": {"about": "In Å, with z along the outward normal. The atoms with lines are numbered, and the rest of the species and the slab's nearest atoms follow.", "cell_ang": [[11.045, 0.0, 0.0], [-0.301, 10.819, 0.0], [0.0, 0.0, 23.0]], "atoms": ["F1 0.00 0.00 0.00", "Xe2 -0.11 -4.17 2.41", "F3 -3.16 -3.35 0.97", "Hf4 -1.24 0.55 -1.58", "O5 3.22 1.11 -1.17", "Hf6 -3.71 -4.08 -0.73", "Hf7 4.24 1.07 0.74", "O 2.31 0.49 -0.17", "F 4.10 1.14 2.62", "O -1.23 0.55 -3.55", "O -3.19 0.23 -1.48", "F 4.56 -0.93 0.75", "O -2.74 -2.70 -1.88", "F 6.32 0.88 0.67", "F 5.17 2.72 -0.16", "O -0.55 -1.40 -1.99", "O -4.55 -4.89 -2.50", "O -1.97 2.24 -0.53", "O -1.72 -4.84 -0.89", "F -5.49 -4.41 0.42", "F 2.82 2.67 0.92", "O 0.09 2.17 -2.11", "O -5.13 -2.47 -1.10", "Hf 1.38 -1.41 -1.03", "Hf 1.57 2.55 -0.76", "O 3.69 1.64 -3.82", "Hf 3.54 -0.55 -3.34", "O -3.28 -6.75 -1.21", "O 5.30 -0.09 -2.56", "O 2.61 3.72 -1.90", "O 3.30 -1.66 -1.55"]}, "run_times": ["the ground state of a slab in VASP, in PBEsol and then r²SCAN and then HSE06, with its answer to a field (100 atoms): 2,017 s on 16 vCPUs (Intel Xeon).", "a core hole of a slab in VASP, in PBEsol and then r²SCAN and then HSE06, 7 runs (100 atoms): 1,259 to 2,164 s each on 16 vCPUs (AMD EPYC, Intel Xeon)."]}